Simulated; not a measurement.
{"formula": "GaSe", "space_group": "P-6m2", "property": "shifts of the vibrations at Γ with pressure", "method": {"name": "harmonic modes at Γ, from force constants by displacements in r²SCAN+rVV10, in cells with 2% less and more volume, with the shape and atoms relaxed", "program": "The DFT code, with our own scripts for the modes and their slopes", "known_error": "In our tests on 14 insulators without moments, half of 62 measured slopes, all under 10 cm⁻¹ per GPa, were met within 0.4, and nine in ten within 1.1."}, "notes": ["A Grüneisen parameter is −d ln ν/d ln V, and a slope is that times the frequency over the bulk modulus, both at zero pressure and 0 K.", "Under 50 cm⁻¹ neither a Grüneisen parameter nor a slope counts as a value, since a small error in the forces can change them much.", "In our tests, two codes' Grüneisen parameters differed by up to 0.15 for lines above 170 cm⁻¹, and mostly by up to 0.4 for those from 90 to 150, and none under 90 was compared. For a line near 90 cm⁻¹ that pressure softens fast, they were −5.9 and −4.4.", "Polar modes are taken at their transverse frequencies.", "The remaining notes are on the crystal's structure and ground state.", "The gap in r²SCAN+rVV10 is typically 20 to 30% too narrow, by our tests."], "caution": "Some of these results are doubtful; see the notes after them.", "values": {"highest_mode_slope_cm-1_per_GPa": 4.6, "highest_mode_gruneisen_parameter": 0.39, "least_gruneisen_parameter_of_modes_from_50_cm-1": -0.2, "modes": [{"frequency_cm-1": 19, "symmetry": "E′", "allowed_in": "Raman and infrared", "gruneisen_parameter": null, "slope_cm-1_per_GPa": null, "kinetic_energy_and_motion": "Se 52%, Ga 48%"}, {"frequency_cm-1": 35, "symmetry": "A2″", "allowed_in": "infrared", "gruneisen_parameter": null, "slope_cm-1_per_GPa": null, "kinetic_energy_and_motion": "Se 52%, Ga 48%"}, {"frequency_cm-1": 57, "symmetry": "E″", "allowed_in": "Raman", "gruneisen_parameter": -0.2, "slope_cm-1_per_GPa": -0.5, "kinetic_energy_and_motion": "Se 53%, Ga 47%"}, {"frequency_cm-1": 59, "symmetry": "E″", "allowed_in": "Raman", "gruneisen_parameter": 0.3, "slope_cm-1_per_GPa": 0.8, "kinetic_energy_and_motion": "Se 52%, Ga 48%"}, {"frequency_cm-1": 129, "symmetry": "A1′", "allowed_in": "Raman", "gruneisen_parameter": 0.5, "slope_cm-1_per_GPa": 2.2, "kinetic_energy_and_motion": "Se 85%, Ga 15%"}, {"frequency_cm-1": 135, "symmetry": "A1′", "allowed_in": "Raman", "gruneisen_parameter": 1.1, "slope_cm-1_per_GPa": 5.8, "kinetic_energy_and_motion": "Se 85%, Ga 15%"}, {"frequency_cm-1": 207, "symmetry": "E″", "allowed_in": "Raman", "gruneisen_parameter": 0.47, "slope_cm-1_per_GPa": 3.7, "kinetic_energy_and_motion": "Ga 53%, Se 47%; stretches Ga–Se"}, {"frequency_cm-1": 209, "symmetry": "E″", "allowed_in": "Raman", "gruneisen_parameter": 0.56, "slope_cm-1_per_GPa": 4.4, "kinetic_energy_and_motion": "Ga 52%, Se 48%; stretches Ga–Se"}, {"frequency_cm-1": 213, "symmetry": "E′", "allowed_in": "Raman and infrared", "gruneisen_parameter": 0.48, "slope_cm-1_per_GPa": 3.9, "kinetic_energy_and_motion": "Ga 53%, Se 47%; stretches Ga–Se"}, {"frequency_cm-1": 214, "symmetry": "E′", "allowed_in": "Raman and infrared", "gruneisen_parameter": 0.55, "slope_cm-1_per_GPa": 4.5, "kinetic_energy_and_motion": "Ga 52%, Se 48%; stretches Ga–Se"}, {"frequency_cm-1": 239, "symmetry": "A2″", "allowed_in": "infrared", "gruneisen_parameter": 0.23, "slope_cm-1_per_GPa": 2.1, "kinetic_energy_and_motion": "Ga 53%, Se 47%"}, {"frequency_cm-1": 247, "symmetry": "A2″", "allowed_in": "infrared", "gruneisen_parameter": 0.35, "slope_cm-1_per_GPa": 3.2, "kinetic_energy_and_motion": "Ga 52%, Se 48%"}, {"frequency_cm-1": 309, "symmetry": "A1′", "allowed_in": "Raman", "gruneisen_parameter": 0.38, "slope_cm-1_per_GPa": 4.5, "kinetic_energy_and_motion": "Ga 85%, Se 15%"}, {"frequency_cm-1": 310, "symmetry": "A1′", "allowed_in": "Raman", "gruneisen_parameter": 0.39, "slope_cm-1_per_GPa": 4.6, "kinetic_energy_and_motion": "Ga 85%, Se 15%"}], "bulk_modulus_GPa": 26, "percent_change_of_axes_for_1_percent_of_volume": {"a": 0.14, "c": 0.71}}, "measured": ["The measured highest Raman-active phonon that isn't an LO mode is 308 cm⁻¹, by Raman spectroscopy, on a bulk crystal (quoted by Rakhlin et al., arXiv:2310.01979, 2023).", "A measured frequency includes anharmonicity, which a harmonic one leaves out, and a mode that the measurement doesn't see can lie higher.", "Measured: bulk modulus 34 GPa (give or take 2, by compression).", "Measured: bulk modulus 28.6 GPa (the Reuss average, which is a lower bound, from measured elastic constants)."], "structure": {"cell": {"a": 3.755, "c": 16.06}, "sites": [["Ga", "2g", 0, 0, 0.0757], ["Ga", "2h", "1/3", "2/3", 0.4243], ["Se", "2g", 0, 0, 0.3523], ["Se", "2i", "2/3", "1/3", 0.1478]], "relaxed_in": "r²SCAN+rVV10", "starting_structure": "a measured one from the Crystallography Open Database"}, "ground_state": {"method": "r²SCAN+rVV10", "program": "dft", "energy_above_hull_meV_per_atom": 0, "magnetic_order": "none"}, "notes_on_the_results": {"notes": ["The lowest frequency is too near zero to tell whether the crystal would distort, since for such a vibration a real one under 20 cm⁻¹ can't be told from an imaginary one.", "A separate calculation of its harmonic spectrum, by frozen waves, found no imaginary mode at its own wavevectors."]}, "run_times": {"this_property": ["r²SCAN+rVV10 relaxation in a fixed cell, 7 runs (8 atoms, 300 k-points): from 7 s (1 step) to 16 s (4 steps) on 16 vCPUs (AMD EPYC), summing to 77 s.", "r²SCAN+rVV10 finite-difference Γ-point phonons with their ground state, 4 runs (8 atoms): from 30 s (128 k-points) to 84 s (507 k-points) on 16 vCPUs (AMD EPYC), summing to 4.3 min.", "Together these used 90 vCPU-minutes."]}}